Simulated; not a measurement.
{"formula": "MgRh2Bi", "space_group": "I4/mmm", "property": "relaxed structure and formation energy", "method": {"name": "r²SCAN", "program": "dft", "known_error": "On compounds other than oxides and halides in our tests, it missed measured formation enthalpies by 0.06 eV per atom and volumes by 1.6% on average. Its competing phases and elements may have used any of our builds. Put on one zero, their energies agreed within 0.13 meV per atom in nine of ten, but about one magnetic run in fifty ended in another state."}, "notes": ["A learned potential took the relaxation's first steps, and DFT finished it. No distortion of lower symmetry was looked for, except any that an order of spins or orbitals brings, so the crystal may be unstable against one.", "The values with spin–orbit coupling rest on a further run, with no atom moved. All the others leave it out. In our tests on four compounds of Pb, formation energies lay 0.12 eV per atom below measured enthalpies on average without the coupling, and 0.03 below with it.", "The hull is built from a list of measured and predicted phases of these elements, in the same method. Most of those were relaxed by a learned potential and then loosely by DFT, which in a few left the potential's cell as it was.", "In our tests the cohesive energies of 22 transition metals missed by 0.4 eV per atom on average, and a compound carries its elements' errors in proportion.", "Without spin–orbit coupling, which lowers free atoms of Tl, Pb, Bi and Po, the cohesive energy is too high.", "The states at the Fermi level are averaged over about 0.1 eV.", "The formation energy is relative to hcp Mg, fcc Rh and rhombohedral Bi.", "Our list of phases has no other structure of this formula, so none was compared."], "values": {"formation_energy_eV_per_atom": -0.309, "energy_above_hull_meV_per_atom": 79, "cohesive_energy_eV_per_atom": 4.03, "band_gap_eV": 0.0, "states_at_fermi_level_per_eV_per_atom": 0.26, "unenhanced_sommerfeld_coefficient_mJ_per_K2_per_mol_of_atoms": 0.62, "density_g_per_cm3": 10.85, "volume_Å3_per_atom": 16.8, "magnetic_order": "none", "formation_energy_with_spin_orbit_eV_per_atom": -0.253, "band_gap_with_spin_orbit_eV": 0.0, "states_at_fermi_level_with_spin_orbit_per_eV_per_atom": 0.27, "dimensions_of_bonding": 3, "is_polar": false, "nearest_neighbours_Å": {"Mg–Rh": 2.81, "Rh–Bi": 2.81}, "neighbours": {"Mg": "8 Rh at 2.81 Å and 4 Bi at 3.06 Å [cuboctahedron; 2 more Bi at 3.58 Å]", "Rh": "4 Mg at 2.81 Å, 4 Bi at 2.81 Å and 4 Rh at 3.06 Å [cuboctahedron]", "Bi": "8 Rh at 2.81 Å and 4 Mg at 3.06 Å [cuboctahedron; 2 more Mg at 3.58 Å]"}, "lowest_mixture_of_other_formulas": [{"formula": "Mg3Rh4Bi", "space_group": "Im-3m", "share_of_atoms": 0.667, "formation_energy_eV_per_atom": -0.487, "structure_is_from": "our own calculations"}, {"formula": "RhBi", "space_group": "P6_3/mmc", "share_of_atoms": 0.333, "formation_energy_eV_per_atom": -0.192, "structure_is_from": "the Materials Project"}], "energy_above_that_mixture_meV_per_atom": 79}, "structure": {"cell": {"a": 4.33, "c": 7.167}, "sites": [["Mg", "2a", 0, 0, 0], ["Rh", "4d", 0, 0.5, 0.25], ["Bi", "2b", 0, 0, 0.5]], "relaxed_in": "r²SCAN", "before_relaxation": {"source": "a calculated one from the Alexandria database", "space_group": "I4/mmm", "cell": {"a": 4.379, "c": 7.213}, "sites": [["Mg", "2a", 0, 0, 0], ["Rh", "4d", 0, 0.5, 0.25], ["Bi", "2b", 0, 0, 0.5]]}}, "notes_on_the_results": {"notes": ["No lower state came from starting with parallel spins."]}, "run_times": {"relaxation_and_ground_state": ["The learned potential PET-MAD, first guess at the structure, which DFT may not use (4 atoms): 10 s on 4 vCPUs (AMD EPYC).", "r²SCAN single point, 4 runs (4 atoms): from 5 s (8×8×8 k-mesh, light settings) to 9 s (8×8×8 k-mesh, spin-polarised, light settings) on 4 vCPUs (AMD EPYC), summing to 28 s.", "r²SCAN relaxation (4 atoms, 600 k-points, 6 steps): 9 s on 4 vCPUs (AMD EPYC).", "r²SCAN relaxation (4 atoms, 15×15×15 k-mesh, 5 steps): 10 s on 16 vCPUs (AMD EPYC).", "r²SCAN single point with band energies (4 atoms, 9×9×9 k-mesh, bands at 307 k-points): 12 s on 4 vCPUs (AMD EPYC).", "r²SCAN single point with density of states (4 atoms, 2,025 k-points): 13 s on 4 vCPUs (AMD EPYC).", "r²SCAN+SOC single point with density of states (4 atoms, 2,025 k-points): 14 s on 16 vCPUs (AMD EPYC).", "Together these used 11 vCPU-minutes."]}}